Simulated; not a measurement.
{"formula": "CsCdAuS2", "space_group": "Cmme", "property": "the band gap in LAK, TASK, mTASK or HLE17, semilocal stand-ins for a hybrid", "method": {"name": "a meta-GGA made for gaps, starting from the crystal as relaxed in r²SCAN+rVV10", "program": "VASP 6.6.1", "settings": {"functional": "LAK"}, "run_in": "LAK", "in_general": "Each meta-GGA is self-consistent on the ground state's structure and magnetic order, without spin–orbit coupling. In our tests against measured gaps, mean errors for s–p semiconductors and wide-gap insulators were: TASK +0.1 and −0.5 eV, mTASK +0.4 and +0.5, LAK −0.2 and −2.4, HLE17 −0.3 and −1.7, and r²SCAN −0.6 and −2.5. All were low for oxides with empty d shells, and TASK averaged −0.7 in oxides and fluorides. VASP gives the levels, and our own scripts find the band edges. Any check in GPAW calls Libxc through a wrapper of our own for LAK and HLE17, and makes some of its PAW files afresh."}, "values": {"band_gap_in_LAK_in_eV": 2.79, "excess_of_the_least_direct_gap_over_the_band_gap_in_LAK_in_eV": 0.18}, "structure": {"cell": {"a": 6.532, "b": 13.949, "c": 6.056}, "sites": [["Cs", "4g", 0, 0.25, 0.2713], ["Cd", "4a", 0.25, 0, 0], ["Au", "4d", 0, 0, 0.5], ["S", "8m", 0, 0.1103, 0.7869]], "relaxed_in": "r²SCAN+rVV10", "starting_structure": "a measured one from the Crystallography Open Database"}, "notes_on_the_results": {"notes": ["Band gap in LAK, by VASP, on the structure that r²SCAN+rVV10 gave: 2.79 eV, indirect, from the zone-boundary point k = (0, 0, 0.5) to a point near k = (0, 0, 0.12). The least direct gap is 2.97 eV, at a point near k = (0, 0, 0.13). Here k is in the reciprocal axes of the conventional cell.", "Band gap in r²SCAN+rVV10 itself, by our DFT code in the ground state: 2.53 eV, indirect, from the zone-boundary point k = (0, 0, 0.5) to a point near k = (0, 0, 0.11)."]}, "run_times": {"this_calculation": ["VASP, LAK ground state and band-edge search (10 atoms, 36 k-points): 6.1 min on 16 vCPUs (Intel Xeon)."]}}